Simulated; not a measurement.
{"material": "amorphous Al₁O₀.₆N₀.₆ on GaN", "family": "amorphous insulators on GaN and silicon carbide", "design": {"channel": "GaN", "host": "Al", "guest": null, "share": 0.5, "nitrogen": 0.5}, "what": "one cell of amorphous Al₁O₀.₆N₀.₆", "formula": "Al60N36O36", "method": "Quenched from the melt with the learned potential PET-MAD, which also gave the vibrations, and relaxed with its cell in r²SCAN (our DFT code). The gap with vibrations is from one snapshot, so its difference from the gap at rest is noisy. A gap is at Γ. It passes over one filled level for every 20 anions, and up to as many empty ones that are spread over fewer than ten atoms. Our DFT code is version 0.2.0, and VASP is version 6.6.1, in our patched build r10. PET-MAD gives forces in two ways, as the gradient of its energy and by a quicker direct prediction, which needn't agree with it. This cell was quenched with the gradient, and the glasses in the method's own check against measurements with the direct forces. The optical permittivity is from r²SCAN in VASP.", "check_against_measurements": {"summary": "Barriers for holes were compared with 18 photoemission values from three groups, mostly of simple oxides on GaN. A change of insulator within one group's values was 0.63 eV off, against 1.03 eV for predicting no change, but among the metal oxides alone it was hardly better than predicting no change. Barriers for electrons failed the same check (1.6 eV off, no better than no change), and oxynitrides, the interface's own dipole and the other properties are unchecked.", "properties": {"barrier for holes": {"bar": "missed, with an error in a change of 0.63 eV, where 0.5 was allowed and predicting no change gives 1.03", "least_change_taken_as_resolved": "0.65 eV"}}, "failed": {"barrier for electrons": "an error in a change of 1.63 eV, against a bar of 0.50 and 1.60 for predicting no change"}}, "known_limit": "Against 12 measured cases on GaN and SiC, ten of this method's conduction edges were within about 0.8 eV, as often high as low. MgO's was about 3 eV too low, and that of an oxide of Al and Ti 1.5 eV too high. So a change in the barrier for electrons between insulators was no better than predicting none.", "caveats": ["By our own rule, a cell is partly crystallised if its cations' strongest Bragg peak is over half a perfect crystal's. Glassy ones have 0.15 to 0.4 of it, and some lie between.", "The hybrid's gaps of these glasses can miss those of real films by about 2 eV either way. Silica's is 9.9 eV against a measured 8.9 (Afanas'ev and Stesmans, 2000), and MgO's barriers on GaN are 2.3 eV for holes and 0.1 for electrons, against a measured 1.2 and 2.8 (Supardan and colleagues, 2019)."], "quench_ps": 13.8, "partly_crystallised": false, "density_g_cm3": 3.13, "optical_permittivity_zz": 3.66, "gap_ev": {"r2scan": 3.434, "hse06": 4.256, "dielectric_dependent_pbe0": 5.192, "dielectric_dependent_pbe0_with_vibrations": 4.935}, "cations": {"Al": {"anions_around": 4.133, "median_bond_angstrom": 1.859}}, "largest_force_left_ev_angstrom": 0.037, "structure_from_learned_potential": {"lattice_angstrom": [[11.273, 0.0, 0.0], [0.0, 11.273, 0.0], [0.0, 0.0, 11.273]], "sites_fractional": [["O", 0.2618, 0.2997, 0.8198], ["Al", 0.8734, 0.1709, 0.2265], ["Al", 0.5855, 0.584, 0.6764], ["Al", 0.6557, 0.05, 0.1004], ["N", 0.1017, 0.1953, 0.68], ["N", 0.5888, 0.9637, 0.2224], ["N", 0.7141, 0.3, 0.6824], ["O", 0.4743, 0.2688, 0.2567], ["Al", 0.5944, 0.0205, 0.6066], ["N", 0.3393, 0.0694, 0.1289], ["Al", 0.7135, 0.9781, 0.3404], ["O", 0.1987, 0.2806, 0.0579], ["N", 0.8721, 0.4545, 0.5698], ["Al", 0.8981, 0.7279, 0.0189], ["N", 0.9265, 0.8007, 0.8167], ["N", 0.8763, 0.077, 0.7992], ["Al", 0.1767, 0.6385, 0.9664], ["Al", 0.8567, 0.7056, 0.3062], ["Al", 0.333, 0.2296, 0.1467], ["O", 0.3172, 0.0852, 0.6277], ["O", 0.736, 0.8071, 0.2908], ["O", 0.9366, 0.3771, 0.0977], ["Al", 0.2096, 0.5596, 0.7576], ["O", 0.8099, 0.7411, 0.5101], ["O", 0.1748, 0.6999, 0.8186], ["Al", 0.1139, 0.3166, 0.7749], ["N", 0.0847, 0.3837, 0.4799], ["N", 0.8171, 0.4368, 0.891], ["Al", 0.5678, 0.7296, 0.9523], ["Al", 0.2142, 0.0916, 0.3335], ["Al", 0.0646, 0.2086, 0.0119], ["Al", 0.3995, 0.8835, 0.469], ["O", 0.6872, 0.9459, 0.4959], ["Al", 0.1923, 0.9646, 0.8709], ["Al", 0.7096, 0.5289, 0.9801], ["N", 0.5484, 0.1822, 0.5603], ["Al", 0.9519, 0.0587, 0.4529], ["Al", 0.9565, 0.793, 0.5052], ["N", 0.351, 0.4841, 0.1867], ["Al", 0.5341, 0.2218, 0.9437], ["O", 0.0256, 0.3101, 0.9008], ["N", 0.6081, 0.6239, 0.5235], ["Al", 0.9773, 0.4661, 0.8926], ["Al", 0.2041, 0.6899, 0.5167], ["Al", 0.332, 0.1716, 0.7608], ["O", 0.1443, 0.9185, 0.7259], ["O", 0.4158, 0.4795, 0.4281], ["Al", 0.981, 0.5215, 0.1307], ["N", 0.2728, 0.8809, 0.9926], ["Al", 0.7738, 0.5863, 0.5301], ["O", 0.9511, 0.2805, 0.3151], ["O", 0.3262, 0.8524, 0.2424], ["O", 0.9385, 0.9411, 0.579], ["Al", 0.9764, 0.9167, 0.235], ["N", 0.8765, 0.0272, 0.3062], ["Al", 0.8508, 0.9235, 0.7306], ["Al", 0.6448, 0.9751, 0.8795], ["Al", 0.1955, 0.9899, 0.0968], ["Al", 0.4852, 0.5617, 0.1324], ["Al", 0.711, 0.4863, 0.2737], ["O", 0.3201, 0.0557, 0.8583], ["Al", 0.4, 0.1537, 0.5071], ["O", 0.2185, 0.6647, 0.3603], ["O", 0.7212, 0.1941, 0.1637], ["N", 0.0547, 0.6845, 0.5892], ["O", 0.0943, 0.4894, 0.2357], ["N", 0.0733, 0.4718, 0.7447], ["O", 0.8884, 0.646, 0.1621], ["N", 0.4941, 0.8893, 0.6052], ["Al", 0.4468, 0.5324, 0.8484], ["Al", 0.624, 0.2411, 0.2845], ["O", 0.3169, 0.2953, 0.5487], ["N", 0.2403, 0.2633, 0.2962], ["Al", 0.1579, 0.2447, 0.5364], ["O", 0.2724, 0.569, 0.6094], ["Al", 0.2907, 0.3665, 0.9617], ["O", 0.942, 0.8733, 0.0808], ["O", 0.2185, 0.6776, 0.1124], ["N", 0.4826, 0.45, 0.6957], ["N", 0.5464, 0.0716, 0.9868], ["N", 0.488, 0.7278, 0.0946], ["N", 0.8741, 0.1832, 0.5336], ["N", 0.9966, 0.7943, 0.3456], ["N", 0.5876, 0.5863, 0.2564], ["O", 0.6928, 0.3559, 0.3673], ["Al", 0.779, 0.7186, 0.8021], ["N", 0.1298, 0.9745, 0.2438], ["Al", 0.7072, 0.2253, 0.513], ["N", 0.2901, 0.5209, 0.9015], ["Al", 0.4038, 0.9959, 0.9793], ["Al", 0.0639, 0.774, 0.737], ["Al", 0.3738, 0.3802, 0.3088], ["O", 0.6934, 0.2468, 0.9329], ["N", 0.7447, 0.5908, 0.7088], ["O", 0.9245, 0.1552, 0.0751], ["Al", 0.227, 0.575, 0.2316], ["O", 0.4202, 0.2982, 0.0209], ["N", 0.0214, 0.5929, 0.9869], ["O", 0.5155, 0.8769, 0.8949], ["O", 0.8154, 0.5638, 0.3635], ["N", 0.2373, 0.8509, 0.495], ["Al", 0.1931, 0.9881, 0.5845], ["Al", 0.3361, 0.783, 0.1028], ["Al", 0.0995, 0.3521, 0.3156], ["O", 0.682, 0.1352, 0.3795], ["Al", 0.3708, 0.4465, 0.5742], ["O", 0.7199, 0.4385, 0.116], ["Al", 0.9226, 0.0109, 0.9778], ["Al", 0.5526, 0.298, 0.6828], ["Al", 0.7448, 0.1833, 0.794], ["N", 0.5016, 0.7822, 0.3854], ["N", 0.6998, 0.8577, 0.7572], ["N", 0.7354, 0.6905, 0.9634], ["Al", 0.4253, 0.989, 0.2471], ["Al", 0.7932, 0.438, 0.7217], ["Al", 0.9251, 0.3313, 0.473], ["N", 0.3703, 0.0414, 0.3927], ["Al", 0.0252, 0.5088, 0.5904], ["N", 0.0919, 0.0481, 0.9723], ["Al", 0.5833, 0.7787, 0.2374], ["Al", 0.9549, 0.1421, 0.6737], ["Al", 0.5327, 0.8215, 0.7427], ["N", 0.1182, 0.0929, 0.4686], ["Al", 0.6297, 0.7937, 0.5012], ["Al", 0.1819, 0.8309, 0.3301], ["O", 0.545, 0.5174, 0.9781], ["O", 0.6391, 0.073, 0.7522], ["Al", 0.8027, 0.3266, 0.028], ["Al", 0.5108, 0.6129, 0.3963], ["O", 0.7601, 0.9892, 0.9939], ["O", 0.4744, 0.2303, 0.7985], ["N", 0.511, 0.6716, 0.7982]]}, "structure_after_r2scan": {"lattice_angstrom": [[11.331, -0.068, 0.03], [-0.068, 11.133, -0.276], [0.03, -0.276, 11.359]], "sites_fractional": [["O", 0.26, 0.2931, 0.8253], ["Al", 0.8731, 0.1696, 0.2221], ["Al", 0.5867, 0.5853, 0.6744], ["Al", 0.6571, 0.0463, 0.1026], ["N", 0.0993, 0.1866, 0.6748], ["N", 0.5881, 0.9615, 0.2224], ["N", 0.714, 0.2989, 0.6817], ["O", 0.4762, 0.266, 0.2536], ["Al", 0.5858, 0.0228, 0.6132], ["N", 0.3409, 0.0637, 0.1283], ["Al", 0.7122, 0.9775, 0.3425], ["O", 0.1976, 0.2771, 0.0574], ["N", 0.8718, 0.4575, 0.5664], ["Al", 0.8922, 0.7183, 0.0338], ["N", 0.9245, 0.8088, 0.8087], ["N", 0.8715, 0.0822, 0.7926], ["Al", 0.1734, 0.6471, 0.9684], ["Al", 0.8535, 0.7105, 0.3218], ["Al", 0.3307, 0.2267, 0.1425], ["O", 0.3177, 0.0895, 0.6319], ["O", 0.7333, 0.8091, 0.297], ["O", 0.931, 0.3747, 0.1002], ["Al", 0.2087, 0.5585, 0.7583], ["O", 0.8255, 0.7417, 0.505], ["O", 0.1658, 0.6996, 0.8211], ["Al", 0.1147, 0.3087, 0.7762], ["N", 0.0847, 0.3841, 0.4798], ["N", 0.8207, 0.4388, 0.8848], ["Al", 0.5682, 0.7324, 0.9525], ["Al", 0.2178, 0.0935, 0.3305], ["Al", 0.0645, 0.203, 0.0091], ["Al", 0.3928, 0.8874, 0.4692], ["O", 0.6817, 0.9497, 0.4995], ["Al", 0.1996, 0.9561, 0.8704], ["Al", 0.7067, 0.5295, 0.9707], ["N", 0.546, 0.1793, 0.5659], ["Al", 0.9566, 0.063, 0.4424], ["Al", 0.9689, 0.7977, 0.507], ["N", 0.3527, 0.481, 0.1833], ["Al", 0.537, 0.2258, 0.9496], ["O", 0.0287, 0.3094, 0.9036], ["N", 0.6093, 0.6315, 0.5246], ["Al", 0.98, 0.4657, 0.89], ["Al", 0.2064, 0.6916, 0.5169], ["Al", 0.3398, 0.1672, 0.7711], ["O", 0.1484, 0.9168, 0.7252], ["O", 0.417, 0.4813, 0.4264], ["Al", 0.9806, 0.5203, 0.1359], ["N", 0.2735, 0.8696, 0.9903], ["Al", 0.7759, 0.5904, 0.5284], ["O", 0.9542, 0.2783, 0.3133], ["O", 0.3265, 0.8521, 0.2439], ["O", 0.947, 0.9533, 0.5797], ["Al", 0.9783, 0.9145, 0.2349], ["N", 0.8747, 0.0266, 0.3025], ["Al", 0.8464, 0.9255, 0.7286], ["Al", 0.6467, 0.9791, 0.8805], ["Al", 0.1953, 0.9841, 0.0942], ["Al", 0.486, 0.5592, 0.1281], ["Al", 0.7099, 0.4918, 0.265], ["O", 0.3289, 0.0475, 0.8602], ["Al", 0.3974, 0.1566, 0.5119], ["O", 0.2197, 0.6633, 0.3612], ["O", 0.7226, 0.1889, 0.1662], ["N", 0.0587, 0.6844, 0.5893], ["O", 0.0955, 0.486, 0.2348], ["N", 0.0736, 0.4659, 0.7434], ["O", 0.8857, 0.6446, 0.1726], ["N", 0.4891, 0.8873, 0.609], ["Al", 0.4447, 0.5316, 0.8442], ["Al", 0.6246, 0.2407, 0.2859], ["O", 0.3138, 0.2976, 0.5442], ["N", 0.2427, 0.264, 0.2919], ["Al", 0.1548, 0.2475, 0.5364], ["O", 0.2738, 0.5724, 0.6117], ["Al", 0.2892, 0.3695, 0.9675], ["O", 0.9419, 0.8673, 0.0826], ["O", 0.2172, 0.675, 0.1166], ["N", 0.4823, 0.4507, 0.6903], ["N", 0.5499, 0.0756, 0.9918], ["N", 0.4877, 0.7256, 0.0928], ["N", 0.8754, 0.1835, 0.53], ["N", 0.0009, 0.7994, 0.3473], ["N", 0.5858, 0.5915, 0.2528], ["O", 0.6896, 0.3666, 0.3525], ["Al", 0.7797, 0.7228, 0.8049], ["N", 0.1311, 0.9724, 0.2405], ["Al", 0.7093, 0.2144, 0.5234], ["N", 0.2883, 0.5242, 0.9013], ["Al", 0.4092, 0.9914, 0.9818], ["Al", 0.0634, 0.7757, 0.7362], ["Al", 0.3763, 0.3797, 0.3046], ["O", 0.6949, 0.2508, 0.9339], ["N", 0.7436, 0.5921, 0.7082], ["O", 0.9319, 0.1439, 0.0775], ["Al", 0.2286, 0.5723, 0.23], ["O", 0.4162, 0.2962, 0.0223], ["N", 0.0185, 0.5944, 0.9928], ["O", 0.5161, 0.8786, 0.8989], ["O", 0.8119, 0.5645, 0.3637], ["N", 0.2324, 0.8562, 0.4955], ["Al", 0.186, 0.9986, 0.589], ["Al", 0.3367, 0.7797, 0.1043], ["Al", 0.1022, 0.3511, 0.3154], ["O", 0.6804, 0.1391, 0.3823], ["Al", 0.3714, 0.4487, 0.5704], ["O", 0.7169, 0.4468, 0.1053], ["Al", 0.9261, 0.9977, 0.9813], ["Al", 0.5525, 0.2996, 0.6866], ["Al", 0.7452, 0.1874, 0.7932], ["N", 0.4958, 0.7824, 0.3869], ["N", 0.6966, 0.8575, 0.7582], ["N", 0.7359, 0.6931, 0.9645], ["Al", 0.4261, 0.9896, 0.2478], ["Al", 0.7963, 0.44, 0.7162], ["Al", 0.9242, 0.3308, 0.4689], ["N", 0.3702, 0.0434, 0.3936], ["Al", 0.0258, 0.5086, 0.5907], ["N", 0.0951, 0.0389, 0.9691], ["Al", 0.5814, 0.7761, 0.2399], ["Al", 0.9525, 0.1292, 0.6644], ["Al", 0.5303, 0.8216, 0.745], ["N", 0.1207, 0.0953, 0.4622], ["Al", 0.6123, 0.8009, 0.5061], ["Al", 0.1811, 0.8313, 0.3302], ["O", 0.5442, 0.5124, 0.9691], ["O", 0.6346, 0.0755, 0.7568], ["Al", 0.8024, 0.3359, 0.0216], ["Al", 0.5124, 0.6135, 0.3957], ["O", 0.7619, 0.9849, 0.9934], ["O", 0.4782, 0.2376, 0.8056], ["N", 0.5112, 0.6715, 0.7993]]}, "run_times": ["r²SCAN and HSE06 on the channel's crystal in our DFT code (4 atoms): 11 s on 16 vCPUs (Intel Xeon).", "melt and quench of the insulator on the channel with PET-MAD, 10 runs (316 atoms): 770 to 1,393 s each on 16 vCPUs (AMD EPYC, Intel Xeon).", "r²SCAN relaxation of the stack in our DFT code, 10 runs (406 atoms): 304 to 527 s each on 16 vCPUs (AMD EPYC, Intel Xeon).", "melt, quench and vibrations of the glass with PET-MAD, on its energy's gradient, 6 runs (132 atoms): 3,663 to 5,017 s each on 4 vCPUs (Intel Xeon).", "r²SCAN relaxation of the glass in our DFT code, 6 runs (132 atoms): 74 to 415 s each on 16 vCPUs (AMD EPYC, Intel Xeon).", "levels of the glass in our DFT code, once with HSE06 and twice with dielectric-dependent PBE0, 6 runs (132 atoms): 124 to 283 s each on 16 vCPUs (AMD EPYC)."]}